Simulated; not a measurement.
{"formula": "Sr3Pd2Zn4", "space_group": "C2/m", "property": "plasma frequency and Fermi velocity", "method": {"name": "r²SCAN", "program": "The DFT code and BoltzTraP2 26.3.1", "known_error": "In our tests on 28 metals, its plasma frequencies missed the measured ones by 13% in the median and were mostly too high, most of all in the magnets Fe and FeSn, at 1.7 and 2.6 times the measured."}, "notes": ["BoltzTraP2 interpolated the bands from 2023 irreducible k-points. The sums over the Fermi surface are at 300 K, without spin–orbit coupling. The plasma frequency is Drude's, unscreened. All electrons are taken to have one mean free path λ, which isn't calculated. Correlations that make electrons heavier are left out."], "values": {"plasma_frequency_eV": 4.52, "rms_fermi_velocity_1e5_m_per_s": 6.2, "resistivity_times_mean_free_path_1e-16_ohm_m2": 16.2, "lowest_plasma_frequency_eV": 3.61, "highest_plasma_frequency_eV": 5.08, "resistivity_times_mean_free_path_along_best_axis_1e-16_ohm_m2": 13.1, "resistivity_times_mean_free_path_along_worst_axis_1e-16_ohm_m2": 24.3}, "structure": {"cell": {"a": 11.616, "b": 4.392, "c": 8.815, "beta": 102.72}, "sites": [["Sr", "2a", 0, 0, 0], ["Sr", "4i", 0.3296, 0, 0.3406], ["Pd", "4i", 0.3909, 0, 0.7257], ["Zn", "4i", 0.0514, 0, 0.3821], ["Zn", "4i", 0.2777, 0, 0.9417]], "relaxed_in": "r²SCAN", "starting_structure": "a calculated one from the Alexandria database"}, "ground_state": {"method": "r²SCAN", "program": "dft", "energy_above_hull_meV_per_atom": 16, "magnetic_order": "none"}, "notes_on_the_results": {"notes": ["The plasma frequency is 5.08 eV along b, 4.75 at 19° from [10−1] and 3.61 at 3° from [101], with a root mean square of 4.52. On their own k-mesh, these sums have 0.50 states per eV and atom at the Fermi level.", "The resistivity times λ is 13.1 × 10⁻¹⁶ Ω m² along b, 14.9 at 16° from [10−1] and 24.3 along [101], with a harmonic mean of 16.2."]}, "run_times": {"this_property": ["r²SCAN single point with band energies, 8 runs (9 atoms, 200 k-points): from 13 s (bands at 112 k-points) to 29 s (bands at 1,011 k-points) on 16 vCPUs (AMD EPYC), summing to 3.1 min.", "BoltzTraP2, band interpolation and Boltzmann transport, 4 runs (9 atoms, 7 bands): from 6 s (296 irreducible k-points) to 27 s (2,023 irreducible k-points) on 4 vCPUs (AMD EPYC), summing to 47 s.", "Together these used 54 vCPU-minutes."]}}